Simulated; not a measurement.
{"material": "amorphous SiO₂/largely crystalline HfO₂ with an oxide layer of 75% Zr and 25% Ce", "family": "dipole layers between amorphous silica and largely crystalline hafnia", "design": {"dopant": "Ce", "codopant": "Zr", "share": 75}, "added_cations_1e14_per_cm2": {"Ce": 1.81, "Zr": 5.44}, "method": "Learned potentials made this structure. NEP89 quenched the two films, and PET-MAD relaxed them, and then, with every mass set to 25 u, melted the middle of the stack at 5000 K, held it at 3200 K for 4.5 ps, cooled it to 1400 K in 9 ps and then to 100 K, and relaxed it. r²SCAN at 500 eV (PAW, Γ point, dipole correction) then relaxed it for up to 12 steps, towards 0.12 eV/Å. Atoms tagged 0 stayed where the potentials put them, and those tagged 2 moved as one body. The undoped stacks' and crystalline oxides' values were calculated beforehand in the DFT code, with the same PAW files. A threshold shift is the vacuum step of a blank, which is the same stack with a layer of HfO₂, less this stack's.", "check_against_measurements": "This method missed its check: for six elements, differences between mean shifts were 0.32 V off, where 0.25 was allowed and predicting no change gives 0.44. That supports a large change's direction, and not its size. The other quantities are unchecked. No measured shift was compared for Ce. No measured shift was compared for Zr.", "limits": "There is no silicon channel, gate metal or fixed charge, and the layer was put at the interface by hand. The potentials have no explicit long-range electrostatics. PET-MAD's energies favour large dipoles more than r²SCAN's do, so it probably exaggerates differences between layers. The slab's free faces can set its gap. The melt's height is fixed by an assumed volume for each oxide, which the added thickness mostly repeats.", "note": "This is one small glass. Its step scatters from glass to glass by 0.6 to 1.2 V, depending on the layer, so only the mean of many is a prediction. A state's shares are as the DFT code divides it among the atoms, and another division would give other shares.", "zero_of_the_shifts": "The blank only adds HfO₂ to HfO₂, which should shift nothing, yet its vacuum step lies 0.26 ± 0.05 V from that of the stack with no layer, for an unknown cause. So the zero of these shifts is unsure by about that much, and those from the blank were mostly more negative than the measured ones.", "threshold_shift_of_all_cells_V": {"mean": -0.289, "standard_error": 0.06, "cells": 124, "mean_from_the_stack_with_no_layer": -0.02}, "r2SCAN": {"vacuum_step_hafnia_less_silica_eV": -1.188, "slab_gap_eV": 1.839, "highest_filled_state_shares": {"Si": 0.0, "O": 0.91, "Hf": 0.02, "Zr": 0.04, "Ce": 0.02}, "lowest_empty_state_shares": {"Si": 0.0, "O": 0.04, "Hf": 0.0, "Zr": 0.0, "Ce": 0.96}, "threshold_shift_V": -0.079, "largest_force_left_eV_per_angstrom": 0.084, "dopants": {"Ce": {"effective_coordination_number": 4.84, "oxygen_bond_angstrom": 2.218, "share_of_its_oxygens_on_Si": 0.22, "share_of_its_oxygens_on_Hf": 0.33}, "Zr": {"effective_coordination_number": 5.03, "oxygen_bond_angstrom": 2.066, "share_of_its_oxygens_on_Si": 0.3, "share_of_its_oxygens_on_Hf": 0.43}}, "Si_O_Si_bridges": 44, "oxygens_on_one_Si": 8, "O_O_bonds": 0}, "structure_from_the_learned_potentials": {"cell_angstrom": [10.5, 10.5, 29.0], "elements": "Si O Si O O O O O O Si O O Si O O O Si O O O Si O O O Si O O O O O Si O Si Si Si Si Si Si O O O O O Si Si O O O Si O O Si O Si Si O O Si O Si O O O O Si O O O O O Si O O O O Hf O O O O Hf O O Hf O Hf Hf O O O O O Hf O Hf O Hf O Hf Hf Hf O Hf O Hf O Hf O Hf O O Hf O O Hf O Hf O O O O O O Hf Hf Hf Hf O O O O Hf O O O O O O O O O Hf O O Zr O Zr Zr O Ce O O Zr Ce O O O O O O O O O Zr O O Zr O", "tags": "110101100111101110000000111110101111000111001001001010011001101110010001122221121222121211112112111212122211222112112211121112211222222211112212111111111111111111111111", "positions_angstrom": [[7.544, 5.546, 13.464], [6.255, 5.83, 14.414], [9.562, 9.841, 6.392], [10.021, 8.433, 11.717], [8.583, 8.67, 5.784], [7.338, 3.302, 16.411], [0.523, 3.884, 13.494], [3.155, 3.699, 7.947], [9.185, 4.072, 5.688], [3.61, 5.597, 11.428], [2.553, 0.437, 9.809], [0.103, 0.501, 10.787], [7.769, 8.215, 9.579], [2.905, 9.26, 7.68], [3.486, 8.485, 10.013], [5.958, 3.518, 9.895], [2.456, 9.425, 9.224], [1.441, 1.63, 7.383], [7.373, 2.01, 5.867], [2.531, 6.176, 7.397], [7.741, 3.559, 6.318], [5.068, 5.57, 7.677], [2.299, 7.861, 5.457], [6.284, 1.317, 8.138], [1.493, 1.387, 10.618], [1.335, 2.737, 9.687], [8.856, 9.412, 9.648], [4.538, 4.381, 11.918], [8.742, 2.101, 12.933], [8.574, 0.166, 7.409], [6.305, 9.342, 11.998], [7.752, 3.458, 7.974], [3.628, 8.505, 11.616], [6.974, 2.535, 9.069], [5.955, 3.77, 11.519], [7.659, 1.611, 11.85], [7.122, 0.737, 6.882], [2.515, 6.272, 5.78], [0.587, 4.054, 7.403], [2.241, 8.714, 12.386], [6.229, 2.342, 12.225], [3.461, 5.563, 9.816], [2.121, 0.061, 5.479], [1.067, 1.28, 5.814], [9.274, 6.972, 11.604], [4.037, 5.784, 5.303], [10.129, 0.573, 5.48], [0.956, 8.883, 9.528], [3.575, 5.255, 8.232], [0.416, 9.106, 6.904], [7.121, 4.749, 12.102], [7.108, 8.424, 6.483], [8.31, 6.878, 12.908], [5.492, 5.781, 6.117], [1.964, 9.177, 6.354], [6.557, 8.511, 10.614], [4.705, 9.659, 12.007], [1.657, 3.068, 8.119], [7.347, 8.009, 8.043], [0.77, 5.328, 12.86], [8.504, 6.891, 10.177], [6.373, 9.893, 6.324], [4.231, 7.012, 11.972], [2.246, 5.383, 12.225], [10.257, 9.461, 10.446], [0.985, 2.749, 5.105], [1.237, 5.369, 5.232], [7.936, 1.955, 10.259], [6.233, 7.219, 5.851], [6.572, 4.59, 5.791], [0.334, 4.105, 5.802], [6.495, 8.633, 13.438], [2.479, 9.257, 18.146], [2.405, 8.214, 22.075], [0.642, 3.281, 23.89], [4.154, 7.1, 22.361], [5.899, 5.694, 21.876], [0.612, 1.573, 20.196], [4.146, 1.526, 20.231], [7.658, 0.474, 23.826], [5.973, 0.267, 19.756], [4.15, 3.285, 23.888], [0.648, 0.472, 23.832], [4.147, 1.85, 22.363], [7.696, 4.271, 20.074], [0.654, 7.098, 22.368], [9.385, 5.515, 19.735], [7.645, 3.284, 23.886], [0.671, 6.846, 20.166], [5.864, 1.547, 18.272], [4.367, 9.509, 19.733], [5.638, 8.726, 17.218], [9.396, 4.433, 23.463], [9.404, 4.076, 18.268], [5.935, 5.39, 19.871], [2.392, 0.437, 21.878], [9.428, 0.172, 19.667], [0.436, 8.044, 16.115], [7.695, 2.88, 18.503], [2.395, 4.432, 23.463], [2.468, 0.156, 19.705], [5.897, 2.965, 22.068], [0.758, 8.15, 18.422], [4.146, 5.724, 23.829], [0.643, 1.847, 22.361], [4.16, 8.533, 23.89], [7.47, 7.826, 17.953], [2.401, 6.724, 18.163], [5.898, 4.434, 23.457], [7.653, 8.533, 23.887], [5.904, 8.217, 22.066], [4.093, 7.972, 18.421], [2.292, 4.043, 18.138], [9.396, 5.693, 21.882], [2.368, 5.443, 19.764], [7.596, 9.549, 19.258], [9.406, 9.686, 23.459], [9.407, 8.215, 22.074], [4.087, 4.279, 19.945], [2.492, 2.813, 15.015], [0.688, 9.533, 19.986], [0.658, 8.53, 23.895], [9.538, 6.936, 18.156], [4.127, 2.826, 18.482], [0.59, 2.871, 18.618], [7.649, 1.849, 22.357], [5.906, 9.682, 23.458], [9.941, 9.698, 17.889], [3.311, 8.646, 14.966], [5.901, 0.441, 21.876], [7.644, 5.726, 23.835], [7.653, 7.1, 22.362], [4.15, 0.474, 23.831], [2.395, 2.961, 22.078], [9.402, 0.44, 21.871], [2.39, 5.689, 21.88], [0.688, 6.511, 14.022], [4.353, 3.649, 16.568], [7.64, 6.827, 20.07], [5.964, 4.042, 18.365], [0.648, 5.722, 23.84], [2.405, 9.683, 23.463], [7.681, 1.511, 20.217], [9.396, 2.968, 22.069], [5.971, 4.99, 16.46], [8.635, 4.84, 14.458], [1.507, 8.505, 14.256], [8.547, 2.575, 14.943], [4.315, 6.249, 16.034], [2.538, 4.733, 15.948], [8.276, 8.442, 16.133], [10.29, 2.008, 15.592], [1.137, 2.026, 13.95], [5.33, 8.025, 15.032], [7.361, 0.042, 11.979], [10.271, 5.716, 11.652], [7.696, 6.07, 16.773], [0.531, 10.26, 14.453], [4.103, 6.845, 20.208], [1.923, 1.736, 12.115], [5.75, 6.557, 18.247], [0.477, 5.076, 16.376], [0.647, 4.296, 20.055], [9.621, 6.382, 15.927], [2.383, 1.586, 18.3], [9.378, 1.617, 18.262], [9.514, 10.09, 15.941], [8.01, 0.697, 15.407]]}, "structure_after_r2SCAN": {"cell_angstrom": [10.5, 10.5, 29.0], "elements": "Si O Si O O O O O O Si O O Si O O O Si O O O Si O O O Si O O O O O Si O Si Si Si Si Si Si O O O O O Si Si O O O Si O O Si O Si Si O O Si O Si O O O O Si O O O O O Si O O O O Hf O O O O Hf O O Hf O Hf Hf O O O O O Hf O Hf O Hf O Hf Hf Hf O Hf O Hf O Hf O Hf O O Hf O O Hf O Hf O O O O O O Hf Hf Hf Hf O O O O Hf O O O O O O O O O Hf O O Zr O Zr Zr O Ce O O Zr Ce O O O O O O O O O Zr O O Zr O", "tags": "110101100111101110000000111110101111000111001001001010011001101110010001122221121222121211112112111212122211222112112211121112211222222211112212111111111111111111111111", "positions_angstrom": [[7.631, 5.431, 13.255], [6.303, 5.681, 14.139], [9.562, 9.841, 6.392], [10.15, 8.311, 11.663], [8.583, 8.67, 5.784], [7.221, 3.094, 16.057], [0.817, 3.864, 13.522], [3.155, 3.699, 7.947], [9.185, 4.072, 5.688], [3.736, 5.601, 11.412], [2.617, 0.44, 9.758], [0.182, 0.418, 10.746], [7.869, 8.169, 9.545], [2.905, 9.26, 7.68], [3.705, 8.554, 9.973], [5.917, 3.398, 9.871], [2.57, 9.413, 9.229], [1.441, 1.63, 7.383], [7.373, 2.01, 5.867], [2.531, 6.176, 7.397], [7.741, 3.559, 6.318], [5.068, 5.57, 7.677], [2.299, 7.861, 5.457], [6.284, 1.317, 8.138], [1.533, 1.355, 10.559], [1.325, 2.723, 9.677], [9.002, 9.32, 9.581], [4.643, 4.368, 11.91], [9.004, 2.078, 12.816], [8.574, 0.166, 7.409], [6.489, 9.32, 12.004], [7.752, 3.458, 7.974], [3.786, 8.528, 11.578], [6.999, 2.505, 9.05], [6.03, 3.705, 11.465], [7.832, 1.607, 11.808], [7.122, 0.737, 6.882], [2.515, 6.272, 5.78], [0.587, 4.054, 7.403], [2.361, 8.752, 12.264], [6.418, 2.346, 12.262], [3.519, 5.582, 9.814], [2.121, 0.061, 5.479], [1.067, 1.28, 5.814], [9.404, 6.848, 11.493], [4.037, 5.784, 5.303], [10.129, 0.573, 5.48], [1.113, 8.785, 9.549], [3.575, 5.255, 8.232], [0.416, 9.106, 6.904], [7.246, 4.716, 11.847], [7.108, 8.424, 6.483], [8.445, 6.769, 12.801], [5.492, 5.781, 6.117], [1.964, 9.177, 6.354], [6.703, 8.489, 10.618], [4.878, 9.628, 12.069], [1.657, 3.068, 8.119], [7.347, 8.009, 8.043], [0.869, 5.258, 12.746], [8.607, 6.82, 10.084], [6.373, 9.893, 6.324], [4.368, 7.022, 11.955], [2.37, 5.442, 12.205], [10.381, 9.367, 10.408], [0.985, 2.749, 5.105], [1.237, 5.369, 5.232], [8.012, 1.956, 10.208], [6.233, 7.219, 5.851], [6.572, 4.59, 5.791], [0.334, 4.105, 5.802], [6.704, 8.551, 13.396], [2.377, 8.987, 17.827], [2.318, 7.933, 21.695], [0.556, 3.0, 23.51], [4.067, 6.819, 21.981], [5.813, 5.413, 21.496], [0.485, 1.312, 19.734], [4.053, 1.264, 19.847], [7.572, 0.193, 23.446], [5.867, -0.008, 19.386], [4.063, 3.004, 23.508], [0.562, 0.191, 23.452], [4.061, 1.568, 21.983], [7.61, 3.996, 19.723], [0.567, 6.817, 21.988], [9.304, 5.186, 19.349], [7.559, 3.002, 23.506], [0.597, 6.541, 19.825], [5.767, 1.263, 17.885], [4.277, 9.238, 19.373], [5.568, 8.452, 16.886], [9.31, 4.152, 23.083], [9.254, 3.773, 17.852], [5.818, 5.106, 19.503], [2.306, 0.156, 21.498], [9.342, -0.076, 19.35], [0.361, 7.96, 15.856], [7.567, 2.59, 18.172], [2.309, 4.151, 23.083], [2.369, -0.098, 19.338], [5.811, 2.684, 21.688], [0.688, 7.877, 18.169], [4.06, 5.443, 23.449], [0.557, 1.566, 21.981], [4.074, 8.252, 23.51], [7.373, 7.544, 17.7], [2.336, 6.447, 17.819], [5.812, 4.153, 23.077], [7.567, 8.252, 23.508], [5.818, 7.936, 21.686], [3.992, 7.702, 18.074], [2.209, 3.734, 17.71], [9.31, 5.412, 21.502], [2.258, 5.125, 19.375], [7.472, 9.276, 18.95], [9.32, 9.404, 23.079], [9.321, 7.934, 21.694], [3.974, 3.989, 19.552], [2.571, 2.386, 14.862], [0.63, 9.255, 19.716], [0.572, 8.249, 23.515], [9.466, 6.679, 17.849], [4.021, 2.544, 18.077], [0.455, 2.552, 18.037], [7.563, 1.568, 21.977], [5.82, 9.401, 23.078], [9.819, 9.357, 17.696], [3.237, 8.493, 14.862], [5.815, 0.16, 21.496], [7.558, 5.445, 23.455], [7.567, 6.819, 21.982], [4.064, 0.193, 23.451], [2.308, 2.68, 21.698], [9.316, 0.159, 21.491], [2.304, 5.408, 21.5], [0.661, 6.477, 13.83], [4.3, 3.476, 16.222], [7.529, 6.548, 19.681], [5.876, 3.754, 18.025], [0.561, 5.441, 23.46], [2.319, 9.402, 23.083], [7.583, 1.249, 19.852], [9.31, 2.686, 21.689], [5.898, 4.778, 16.138], [8.706, 4.69, 14.231], [1.48, 8.441, 14.076], [8.679, 2.519, 14.846], [4.235, 6.017, 15.601], [2.444, 4.474, 15.571], [8.23, 8.216, 15.889], [10.457, 2.224, 15.683], [1.14, 1.804, 13.842], [5.253, 7.814, 14.732], [7.522, 0.039, 11.943], [10.368, 5.549, 11.507], [7.631, 5.848, 16.478], [0.523, 10.226, 14.343], [4.034, 6.564, 19.837], [1.994, 1.698, 12.039], [5.624, 6.26, 17.864], [0.472, 5.051, 16.158], [0.54, 3.997, 19.552], [9.554, 6.259, 15.659], [2.305, 1.282, 17.891], [9.199, 1.261, 17.822], [9.448, 9.818, 15.78], [8.183, 0.606, 15.094]]}, "run_times": ["melt and quench of 2 cells with the learned potential PET-MAD, 64 runs (168 atoms): 2,177 to 7,781 s each on 4 vCPUs (AMD EPYC, Intel Xeon).", "r²SCAN relaxation, 128 runs (168 atoms): 385 to 3,536 s each on 16 vCPUs (AMD EPYC, Intel Xeon).", "HSE06 single point, 4 runs (168 atoms): 550 to 2,776 s each on 16 vCPUs (AMD EPYC, Intel Xeon)."]}